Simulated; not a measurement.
{"formula": "K2GeO2S", "space_group": "C2/m", "property": "electric field gradients and quadrupole couplings", "method": {"name": "r²SCAN", "program": "dft", "known_error": "In our tests on 74 crystals, 83 quadrupole couplings of various elements lay typically 10% from the measured ones, and within 25% four times in five, though small ones can be far off."}, "notes": ["The gradients are for atoms at rest. Vzz is the tensor's principal value of largest size. A coupling is the size of eQVzz/h, for the isotope's tabulated quadrupole moment Q (Stone, IAEA, INDC(NDS)-0833, 2021). A site's number counts its element's sites in the structure's order.", "The remaining notes are on the crystal's structure and ground state.", "The gap in r²SCAN is typically 20 to 30% too narrow, by our tests."], "caution": "Some of these results are doubtful; see the notes after them.", "values": {"sites": {"K1": {"Vzz_1e21_V_per_m2": -2.21, "asymmetry": 0.55, "Vzz_axis": "at 45° to its shortest bond (to O)", "isotope": "39K", "quadrupole_coupling_size_MHz": 3.22, "highest_NQR_line_MHz": 1.69}, "K2": {"Vzz_1e21_V_per_m2": 1.58, "asymmetry": 0.39, "Vzz_axis": "towards a neighbouring O", "isotope": "39K", "quadrupole_coupling_size_MHz": 2.3, "highest_NQR_line_MHz": 1.18}, "Ge": {"Vzz_1e21_V_per_m2": 11.8, "asymmetry": 0.85, "isotope": "73Ge", "quadrupole_coupling_size_MHz": 55.9, "highest_NQR_line_MHz": 8.75}, "O1": {"Vzz_1e21_V_per_m2": -8.63, "asymmetry": 0.94, "isotope": "17O", "quadrupole_coupling_size_MHz": 5.34, "highest_NQR_line_MHz": 1.43}, "O2": {"Vzz_1e21_V_per_m2": 9.68, "asymmetry": 0.3, "isotope": "17O", "quadrupole_coupling_size_MHz": 5.99, "highest_NQR_line_MHz": 1.77}, "S": {"Vzz_1e21_V_per_m2": 16.1, "asymmetry": 0.19, "isotope": "33S", "quadrupole_coupling_size_MHz": 26.9, "highest_NQR_line_MHz": 13.6}}}, "structure": {"cell": {"a": 12.562, "b": 6.316, "c": 8.195, "beta": 127.25}, "sites": [["K", "4i", 0.0875, 0, 0.3132], ["K", "4i", 0.3603, 0, 0.2567], ["Ge", "4i", 0.3816, 0, 0.8144], ["O", "4g", 0, 0.2983, 0], ["O", "4i", 0.3747, 0, 0.5991], ["S", "4i", 0.1955, 0, 0.7731]], "relaxed_in": "r²SCAN", "starting_structure": "a calculated one, made by putting other elements into a structure from the Materials Project or the Crystallography Open Database and relaxing it with the learned potential PET-OMat"}, "ground_state": {"method": "r²SCAN", "program": "dft", "energy_above_hull_meV_per_atom": 35, "magnetic_order": "none"}, "notes_on_the_results": {"notes": ["Where the asymmetry is near 1, Vzz's sign and axis say little."]}, "run_times": {"this_property": ["r²SCAN single point with electric field gradients (12 atoms, 144 k-points): 24 s on 4 vCPUs (Intel Xeon)."]}}